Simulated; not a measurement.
{"material": "amorphous Hf₅₇Si₃₅Ta₈ oxide", "family": "amorphous high-κ oxides", "design": {"base": "Hf", "second": "Si", "second_percent": 35, "third": "Ta", "third_percent": 8, "fourth": null, "fourth_percent": 0, "nitrogen": 0}, "nominal_atomic_percent": {"Hf": 18.75, "O": 67.11, "Si": 11.51, "Ta": 2.63}, "method": "The learned potential PET-MAD-S 1.6 cooled 6 melts of about 100 atoms (starting temperature 4000 to 4500 K) at 89 to 99 K/ps, with its pressure corrected to DFT's, to 45% of their starting temperature, and then to 300 K in a few ps. r²SCAN+rVV10 then relaxed each glass's atoms and volume at 0 K. Springs kept the hot anions from pairing. So fast a quench leaves more disorder than a real glass has, and the composition may really crystallise or unmix. VASP then calculated the cells in r²SCAN+rVV10 at one k-point, without spin. A cell counts as relaxed if no force is over 0.15 eV/Å. A learned potential proposes how the ions follow a strain or a field, and directions in which it slides are pinned. That can leave one cell's modulus a fifth too high. The moduli are Voigt's averages, an upper bound. Neighbours are counted within 1.32 times the cation's usual distance to its three nearest anions, and their means are over the cations. The mean bond length averages each kind of bond's median. The formation energy is from the elements' crystals and molecules, whose runs had their own cutoff and k-meshes, with no correction. The electrons' responses are plain r²SCAN's. The spectrum is of independent electrons on a finer mesh, with the empty bands raised by HSE06's shift. Tauc's line is fitted where α is 30,000 to 200,000 per cm, and no gap is given where it ends well below the cells' lowest transitions. The index is at 633 nm, from ε∞ in a finite field, with that spectrum's dispersion.", "check_against_measurements": {"summary": "Against measurements on dense films and bulk glasses of oxides and oxynitrides, this method's mean error, and its root-mean-square error in a change, were: density 1% low and 5% (45 cases); Young's modulus 18% low and 21% (29 cases); index 1% high and 3% (34 cases); dielectric constant κ 3% low and 37% (76 cases); Tauc gap 13% low and 23% (31 cases, and 1 with no value). Over amorphous materials of all sorts, they were 1% high and 2% for 50 bond lengths, and 1% high and 13% for 53 coordination numbers. No formation energy or thermal conductivity was compared.", "properties": {"density": {"bar": "met", "least_change_taken_as_resolved": "12%"}, "Young's modulus": {"bar": "missed, with an error in a change of 21% (23% among films), against a bar of 11% and 64% for predicting no change", "least_change_taken_as_resolved": "26%"}, "refractive index": {"bar": "missed, with an error in a change of 4.1% among films, against a bar of 3.5% and 19% for predicting no change", "least_change_taken_as_resolved": "7%"}, "dielectric constant κ": {"bar": "missed, with an error in a change of 37% (45% among films), against a bar of 15% and 90% for predicting no change", "least_change_taken_as_resolved": "57%"}, "Tauc gap": {"bar": "missed, with an error in a change of 23%, against a bar of 9% and 39% for predicting no change", "least_change_taken_as_resolved": "26%"}, "mean bond length": {"bar": "missed, with an error in a change of 2.7% among films, against a bar of 2% and 22% for predicting no change", "least_change_taken_as_resolved": "4%"}, "mean coordination number": {"bar": "missed, with an error in a change of 13% (15% among films), against a bar of 10% and 69% for predicting no change", "least_change_taken_as_resolved": "17%"}}}, "density_g_per_cm3": {"mean": 6.69, "standard_error": 0.099, "cells": 6}, "youngs_modulus_gpa": {"mean": 106.107, "standard_error": 3.935, "cells": 6}, "refractive_index": {"mean": 1.875, "standard_error": 0.011, "cells": 4}, "static_dielectric_constant": {"mean": 12.085, "standard_error": 0.501, "cells": 4}, "tauc_gap_ev": {"mean": 5.231, "standard_error": 0.078, "cells": 4}, "mean_coordination": {"mean": 5.365, "standard_error": 0.044, "cells": 6}, "mean_bond_length_angstrom": {"mean": 1.965, "standard_error": 0.003, "cells": 6}, "formation_energy_ev_per_atom": {"mean": -3.364, "standard_error": 0.008, "cells": 6}, "reuss_lower_bound_on_youngs_modulus_gpa": 94.723, "neighbours": {"Hf": {"O": {"number": 6.107, "median_distance_angstrom": 2.099}}, "O": {"Hf": {"number": 1.701, "median_distance_angstrom": 2.099}, "Si": {"number": 0.697, "median_distance_angstrom": 1.629}, "Ta": {"number": 0.231, "median_distance_angstrom": 1.992}}, "Si": {"O": {"number": 4.058, "median_distance_angstrom": 1.629}}, "Ta": {"O": {"number": 5.812, "median_distance_angstrom": 1.992}}}, "spectrum": {"note": "Near and below the gap it includes the defect states that so fast a quench leaves.", "photon_energy_ev": [4.2, 4.7, 5.2, 5.7, 6.2, 6.7, 7.2, 7.7, 8.2], "epsilon_2": [0.0, 0.006, 0.019, 0.154, 0.581, 1.281, 2.235, 3.045, 3.541]}, "notes_on_the_results": {"remarks": ["HSE06's highest filled and lowest empty levels at Γ, which may be a defect's, lie 5.24, 4.91, 4.65, 4.89 eV apart in the cells. It puts the six levels on each side of the gap 1.14 eV further apart, on average, than r²SCAN does.", "Tauc's line is fitted to the cells' mean r²SCAN spectrum of independent electrons, raised by that much, where α is 30,000 to 200,000 cm⁻¹. α first reaches 10,000 cm⁻¹ at 5.55 eV and 100,000 cm⁻¹ at 6.35 eV.", "The cells' own indices are 1.844, 1.887, 1.881, 1.890, and those cells' mean density is 6.639 g/cm³."]}, "run_times": ["melt and quench on the learned potential PET-MAD-S 1.6 (with VASP's single points, to correct its pressure), 6 runs (97 to 101 atoms): 4,766 to 6,353 s each on 4 vCPUs (AMD EPYC, Intel Xeon).", "r²SCAN+rVV10 relaxation in VASP, 6 runs (97 to 101 atoms): 282 to 1,496 s each on 16 vCPUs (AMD EPYC, Intel Xeon).", "r²SCAN response to a field in VASP, 4 runs (97 to 101 atoms): 2,161 to 2,427 s each on 16 vCPUs (AMD EPYC).", "r²SCAN response to a field in VASP (again, by damped steps, as the Born charges had missed their sum rule) (100 atoms): 2,814 s on 16 vCPUs (Intel Xeon).", "r²SCAN+rVV10 force constants in VASP, 4 runs (97 to 101 atoms): 531 to 1,106 s each on 16 vCPUs (AMD EPYC, Intel Xeon).", "r²SCAN+rVV10 elastic constants in VASP, 6 runs (97 to 101 atoms): 953 to 1,765 s each on 16 vCPUs (AMD EPYC, Intel Xeon).", "HSE06 levels in VASP, 4 runs (97 to 101 atoms): 152 to 253 s each on 16 vCPUs (AMD EPYC).", "r²SCAN optical spectrum in VASP, 4 runs (97 to 101 atoms): 473 to 924 s each on 16 vCPUs (AMD EPYC, Intel Xeon)."]}